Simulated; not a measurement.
{"formula": "Cs3HoTm2Se6", "space_group": "C2/m", "property": "relaxed structure and formation energy", "method": {"name": "r²SCAN+rVV10", "program": "our DFT code"}, "notes": ["A learned potential took the relaxation's first steps, and DFT finished it. No distortion of lower symmetry was looked for, except any that an order of spins or orbitals brings, so the crystal may be unstable against one.", "The hull is built from a list of measured and predicted phases of these elements, in the same method. Most of those were relaxed by a learned potential and then loosely by DFT, which in a few left the potential's cell as it was.", "A label such as Cs1 counts that element's sites, in the structure's order.", "The formation energy is relative to bcc Cs, hcp Ho (taken without spin, though weak 5d moments would lower that metal by about 20 meV per atom in r²SCAN with 4f frozen), hcp Tm (taken without spin, though weak 5d moments would lower that metal by about 25 meV per atom in r²SCAN with 4f frozen) and trigonal Se.", "Our list of phases has no other structure of this formula, so none was compared.", "Ho and Tm are calculated as trivalent, with their 4f electrons held in the core, so those moments and levels are left out. Their PAW files are pslibrary's, regenerated with an added f projector that was set by agreement with VASP.", "Holding 4f in the core leaves false steps in formation energy from one lanthanide to the next. The energy above the hull mostly cancels these steps. A frozen 4f shell overstates the lanthanides' contraction. In our r²SCAN tests against measured cells, insulators' volumes were typically 2% too large with Pr or Nd and 1 to 2% too small with Dy to Tm, against 0.5% too large with Y, La or Lu. Tm's empty 4f level may really lie below the conduction band, and narrow the gap.", "The gap in r²SCAN+rVV10 is usually too narrow, unless a real 4f level lies inside it."], "structure": {"cell": {"a": 7.204, "b": 12.481, "c": 8.641, "beta": 106.13}, "sites": [["Cs", "2a", 0, 0, 0], ["Cs", "4g", 0, 0.3339, 0], ["Ho", "2d", 0, 0.5, 0.5], ["Tm", "4h", 0, 0.1667, 0.5], ["Se", "4i", 0.2261, 0, 0.6846], ["Se", "8j", 0.2294, 0.3323, 0.6849]], "relaxed_in": "r²SCAN+rVV10", "before_relaxation": {"source": "a calculated one from the Alexandria database", "space_group": "C2/m", "cell": {"a": 7.325, "b": 12.686, "c": 8.711, "beta": 106.28}, "sites": [["Cs", "2a", 0, 0, 0], ["Cs", "4g", 0, 0.3337, 0], ["Ho", "2d", 0, 0.5, 0.5], ["Tm", "4h", 0, 0.1667, 0.5], ["Se", "4i", 0.2259, 0, 0.6837], ["Se", "8j", 0.2289, 0.3323, 0.6838]]}}, "values": {"formation_energy_eV_per_atom": -2.032, "energy_above_hull_meV_per_atom": 1, "band_gap_eV": 2.1, "gap_is_direct": false, "least_direct_gap_eV": 2.56, "density_g_per_cm3": 6.12, "volume_Å3_per_atom": 31.1, "magnetic_order_without_4f_moments": "none", "dimensions_of_bonding": 3, "is_polar": false, "nearest_neighbours_Å": {"Tm–Se": 2.84, "Ho–Se": 2.86, "Cs–Se": 3.54}, "neighbours": {"Cs1": "6 Se (2 at 3.54 and 4 at 3.56 Å)", "Cs2": "6 Se (4 at 3.55 and 2 at 3.56 Å)", "Ho": "6 Se at 2.86 Å [HoSe₆ octahedron, angles 86 to 94°]", "Tm": "6 Se at 2.84 Å [TmSe₆ octahedron, angles 86 to 94°]", "Se1": "2 Tm at 2.84 Å, 1 Ho at 2.86 Å and 3 Cs (1 at 3.54 and 2 at 3.55 Å)", "Se2": "2 Tm at 2.84 Å, 1 Ho at 2.86 Å and 3 Cs (1 at 3.55 and 2 at 3.56 Å)"}, "lowest_mixture_of_other_formulas": [{"formula": "CsTmSe2", "space_group": "R-3m", "share_of_atoms": 0.667, "formation_energy_eV_per_atom": -2.029, "structure_is_by_analogy": true}, {"formula": "CsHoSe2", "space_group": "P6_3/mmc", "share_of_atoms": 0.333, "formation_energy_eV_per_atom": -2.042, "structure_is_by_analogy": true}], "energy_above_that_mixture_meV_per_atom": 1}, "notes_on_the_results": {"notes": ["Through its 6 Se, Ho shares edges with 6 Tm. Through its 6 Se, Tm shares edges with 3 Ho and 3 Tm. That count leaves out Cs.", "No moments survive from a start with parallel spins.", "The band gap is indirect, from Γ to the zone-boundary point k = (0, 1, 0). The least direct gap lies at a point near k = (0.51, 0.3, −0.45). Here k is in the reciprocal axes of the conventional cell."], "on_the_method": {"known_error": "On compounds with a large volume per atom in our tests, it missed measured formation enthalpies by 0.06 eV per atom and volumes by 1.7% on average. Its competing phases and elements may have used any of our builds. Put on one zero, their energies agreed within 0.13 meV per atom in nine of ten, but about one magnetic run in fifty ended in another state."}}, "run_times": {"relaxation_and_ground_state": ["The learned potential PET-OMat, first guess at the structure, which DFT may not use (12 atoms): 8 s on 4 vCPUs (AMD EPYC).", "Our DFT code, r²SCAN+rVV10 single point (12 atoms, 24 k-points, spin-polarised): 43 s on 4 vCPUs (Intel Xeon).", "Our DFT code, r²SCAN+rVV10 single point (12 atoms, 100 k-points): 19 s on 16 vCPUs (Intel Xeon).", "Our DFT code, r²SCAN+rVV10 relaxation (12 atoms, 24 k-points, 5 steps): 26 s on 16 vCPUs (Intel Xeon).", "Our DFT code, r²SCAN+rVV10 single point with band energies, 3 runs (12 atoms, 30 k-points): from 12 s (bands at 52 k-points) to 29 s (bands at 68 k-points) on 16 vCPUs (Intel Xeon), summing to 56 s.", "Together these used 30 vCPU-minutes."]}}